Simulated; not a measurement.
{"formula": "HfPd5In4", "space_group": "P4/mmm", "property": "relaxed structure and formation energy", "method": {"name": "r²SCAN", "program": "dft", "known_error": "On alloys and other crystals with few anions or none in our tests, it missed measured formation enthalpies by 0.05 eV per atom and volumes by 1.5% on average. Its competing phases and elements may have used any of our builds. Put on one zero, their energies agreed within 0.13 meV per atom in nine of ten, but about one magnetic run in fifty ended in another state."}, "notes": ["A learned potential took the relaxation's first steps, and DFT finished it. No distortion of lower symmetry was looked for, except any that an order of spins or orbitals brings, so the crystal may be unstable against one.", "The values with spin–orbit coupling rest on a further run, with no atom moved. All the others leave it out.", "The hull is built from a list of measured and predicted phases of these elements, in the same method. Most of those were relaxed by a learned potential and then loosely by DFT, which in a few left the potential's cell as it was.", "In our tests the cohesive energies of 22 transition metals missed by 0.4 eV per atom on average, and a compound carries its elements' errors in proportion.", "The states at the Fermi level are averaged over about 0.1 eV.", "A label such as Pd1 counts that element's sites, in the structure's order.", "The formation energy is relative to hcp Hf, fcc Pd (ferromagnetic in r²SCAN, unlike the real metal; the moments lower that metal by about 10 meV per Pd atom) and tetragonal In.", "Our list of phases has no other structure of this formula, so none was compared."], "values": {"formation_energy_eV_per_atom": -0.603, "energy_above_hull_meV_per_atom": 59, "cohesive_energy_eV_per_atom": 4.25, "band_gap_eV": 0.0, "states_at_fermi_level_per_eV_per_atom": 0.36, "unenhanced_sommerfeld_coefficient_mJ_per_K2_per_mol_of_atoms": 0.85, "density_g_per_cm3": 10.97, "volume_Å3_per_atom": 17.71, "magnetic_order": "none", "formation_energy_with_spin_orbit_eV_per_atom": -0.602, "band_gap_with_spin_orbit_eV": 0.0, "states_at_fermi_level_with_spin_orbit_per_eV_per_atom": 0.36, "dimensions_of_bonding": 3, "is_polar": false, "nearest_neighbours_Å": {"Hf–Pd": 2.78, "Pd–In": 2.82}, "neighbours": {"Hf": "8 Pd at 2.78 Å, 2 In at 3.20 Å and 4 Hf at 3.33 Å", "Pd1": "8 In at 2.84 Å and 6 Pd (2 at 3.16 and 4 at 3.33 Å)", "Pd2": "4 Hf at 2.78 Å, 4 In at 2.91 Å and 6 Pd (1 at 2.98, 4 at 3.33 and 1 at 3.35 Å)", "Pd3": "8 In (4 at 2.82 and 4 at 2.86 Å) and 6 Pd (1 at 3.16, 4 at 3.33 and 1 at 3.35 Å)", "In1": "8 Pd (4 at 2.86 and 4 at 2.91 Å), 5 In (1 at 3.19 and 4 at 3.33 Å) and 1 Hf at 3.20 Å", "In2": "8 Pd (4 at 2.82 and 4 at 2.84 Å) and 6 In (1 at 3.19, 1 at 3.20 and 4 at 3.33 Å)"}, "lowest_mixture_of_other_formulas": [{"formula": "Pd2In3", "space_group": "P-3m1", "share_of_atoms": 0.6, "formation_energy_eV_per_atom": -0.556, "structure_is_from": "the Materials Project"}, {"formula": "HfPd3", "space_group": "P6_3/mmc", "share_of_atoms": 0.24, "formation_energy_eV_per_atom": -0.881, "structure_is_from": "the Materials Project"}, {"formula": "Pd2HfIn", "space_group": "Fm-3m", "share_of_atoms": 0.16, "formation_energy_eV_per_atom": -0.733, "structure_is_from": "the Materials Project"}], "energy_above_that_mixture_meV_per_atom": 59}, "structure": {"cell": {"a": 3.327, "c": 15.996}, "sites": [["Hf", "1a", 0, 0, 0], ["Pd", "1d", 0.5, 0.5, 0.5], ["Pd", "2h", 0.5, 0.5, 0.093], ["Pd", "2h", 0.5, 0.5, 0.3023], ["In", "2g", 0, 0, 0.2003], ["In", "2g", 0, 0, 0.4]], "relaxed_in": "r²SCAN", "before_relaxation": {"source": "a calculated one from the Alexandria database", "space_group": "P4/mmm", "cell": {"a": 3.354, "c": 16.18}, "sites": [["Hf", "1a", 0, 0, 0], ["Pd", "1d", 0.5, 0.5, 0.5], ["Pd", "2h", 0.5, 0.5, 0.0918], ["Pd", "2h", 0.5, 0.5, 0.3013], ["In", "2g", 0, 0, 0.1995], ["In", "2g", 0, 0, 0.3998]]}}, "notes_on_the_results": {"notes": ["No lower state came from starting with parallel spins."]}, "run_times": {"relaxation_and_ground_state": ["The learned potential PET-MAD, first guess at the structure, which DFT may not use (10 atoms): 10 s on 4 vCPUs (AMD EPYC).", "r²SCAN single point, 5 runs (10 atoms): from 10 s (256 k-points, light settings) to 18 s (256 k-points, spin-polarised, light settings) on 4 vCPUs (AMD EPYC), summing to 71 s.", "r²SCAN relaxation (10 atoms, 256 k-points, 4 steps): 9 s on 16 vCPUs (AMD EPYC).", "r²SCAN single point with band energies (10 atoms, 288 k-points, bands at 141 k-points): 11 s on 16 vCPUs (AMD EPYC).", "r²SCAN single point with density of states (10 atoms, 98 k-points, 784-point k-mesh for the density of states): 20 s on 4 vCPUs (AMD EPYC).", "r²SCAN+SOC single point with density of states (10 atoms, 98 k-points, 784-point k-mesh for the density of states): 29 s on 16 vCPUs (AMD EPYC).", "Together these used 20 vCPU-minutes."]}}